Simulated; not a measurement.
{"formula": "GdAu2O4", "space_group": "C2/c", "property": "electric field gradients and quadrupole couplings", "method": {"name": "r²SCAN", "program": "dft", "known_error": "These runs use the DFT code's usual PAW data, as the ground state did."}, "notes": ["The gradients are for atoms at rest. Vzz is the tensor's principal value of largest size. A coupling is the size of eQVzz/h, for the isotope's tabulated quadrupole moment Q (Stone, IAEA, INDC(NDS)-0833, 2021). A site's number counts its element's sites in the structure's order.", "Spin–orbit coupling is left out, which can move the gradients at and beside Gd and Au. In our tests it moved some heavy elements' by next to nothing, and Bi's in Bi₂Se₃ by over half.", "The gradient at Gd is less sure than the known error says: in our tests on three metals, Gd's was 0.4 to 1.6 times the measured one.", "The gradients are those of the magnetic state, whose order, uneven filling of the orbitals or slight distortion can give a site a gradient or an asymmetry that the structure's symmetry forbids. Where it makes a site's atoms differ, the largest is given. An NQR line leaves out the hyperfine field of that order, which would split it.", "The remaining notes are on the crystal's structure and ground state.", "r²SCAN can choose the wrong magnetic order, or give one to a crystal that really has none."], "caution": "Some of these results are doubtful; see the notes after them.", "structure": {"cell": {"a": 8.38, "b": 10.083, "c": 5.971, "beta": 133.08}, "sites": [["Gd", "4e", 0, 0.3757, 0.25], ["Au", "4a", 0, 0, 0], ["Au", "4c", 0.25, 0.25, 0], ["O", "8f", 0.1725, 0.1823, 0.2322], ["O", "8f", 0.1836, 0.4269, 0.0804]], "relaxed_in": "r²SCAN", "starting_structure": "a guess, made by putting other elements into another crystal's structure, and relaxing or resizing it with learned potentials"}, "values": {"sites": {"Gd": {"Vzz_1e21_V_per_m2": -2.68, "asymmetry": 0.49, "isotope": "155Gd", "quadrupole_coupling_size_MHz": 82.1, "highest_NQR_line_MHz": 42.7}, "Au1": {"Vzz_1e21_V_per_m2": 17.0, "asymmetry": 0.73, "Vzz_axis": "at 87° to its shortest bond (to O)", "isotope": "197Au", "quadrupole_coupling_size_MHz": 224, "highest_NQR_line_MHz": 122}, "Au2": {"Vzz_1e21_V_per_m2": -11.7, "asymmetry": 0.67, "Vzz_axis": "at 32° to its shortest bond (to O)", "isotope": "197Au", "quadrupole_coupling_size_MHz": 154, "highest_NQR_line_MHz": 82.7}, "O1": {"Vzz_1e21_V_per_m2": -10.4, "asymmetry": 0.85, "isotope": "17O", "quadrupole_coupling_size_MHz": 6.47, "highest_NQR_line_MHz": 1.75}, "O2": {"Vzz_1e21_V_per_m2": -10.6, "asymmetry": 0.82, "isotope": "17O", "quadrupole_coupling_size_MHz": 6.57, "highest_NQR_line_MHz": 1.79}}}, "ground_state": {"method": "r²SCAN", "program": "dft", "energy_above_hull_meV_per_atom": 39, "magnetic_order": "antiferromagnetic", "kind_of_order_is_decided_in_this_method": false}, "notes_on_the_results": {"notes": ["By Löwdin's projections in the DFT code, Au1's d orbitals hold 9.34 electrons, and dxy + dx²−y² − (dxz + dyz)/2 − dz² is −0.37, with z along the axis of Vzz; Au2's d orbitals hold 9.03 electrons, and dxy + dx²−y² − (dxz + dyz)/2 − dz² is +0.36, with z along the axis of Vzz. These counts move charge from anions to cations, so they compare only between sites with like neighbours, and to about 0.03 electron. A positive imbalance makes Vzz more positive, but uneven p orbitals, which aren't counted, often outweigh it.", "The gradient at Au1 and Au2 is less sure than the known error says. Those of linear gold(I) were 11 to 38% too small, and those of square-planar gold(III) up to 1.9 mm/s off, most of all where the measured one is near zero.", "Where the asymmetry is near 1, Vzz's sign and axis say little.", "The remaining notes are on the crystal's structure and ground state.", "The magnetic order is undecided, since the lowest states are too close to rank with confidence.", "The gap depends on the order: in r²SCAN and on the same k-points, another state, with a net moment of 7.0 μB per formula unit, has a gap that is 0.11 eV narrower.", "Without a U, the gap in r²SCAN of a compound with moments on an open d shell can be several times too narrow."]}, "run_times": {"this_property": ["r²SCAN single point with electric field gradients (28 atoms, 100 k-points, spin-polarised): 1.7 min on 16 vCPUs (Intel Xeon).", "r²SCAN single point (28 atoms, 100 k-points, spin-polarised): 69 s on 16 vCPUs (AMD EPYC).", "Together these used 45 vCPU-minutes."]}}